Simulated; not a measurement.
{"formula": "Y3MgPd4", "space_group": "P4/mmm", "property": "optical response and colour of a metal", "method": {"name": "r²SCAN", "program": "dft", "known_error": "In our tests on 21 metals, its reflectance near 633 nm missed the measured one by 4 percentage points in the median, but by 19 to 28 in copper, TiN and AuAl₂, and in an earlier test by 38 in VN."}, "notes": ["The spectrum is that of independent particles, without local fields or spin–orbit coupling. The free electrons' damping isn't calculated, but taken as 0.1 eV. The transitions between bands are smeared by 0.1 eV, and their lifetimes, which would smooth peaks and dips, are left out.", "A reflectance is a flat surface's at normal incidence, and the colour is that of its mirror reflection in daylight. They and ε are means over polarisations. The film is free-standing and has that mean ε, and the sunlight is AM1.5G. The sphere is far smaller than the wavelength, and a value for a range is a mean over photon energy.", "The lowest plasmon is taken as the first energy at which ε₁ rises through zero with an ε₂ under 2, or under 5 if that zero is sharp. The strongest peak of energy loss can lie far higher. Over 8 eV ε₁ often grazes zero, so the plasmon can be many eV wide, and another zero could have counted. Its energy hasn't been tested against measurement."], "structure": {"cell": {"a": 4.856, "c": 6.848}, "sites": [["Y", "1a", 0, 0, 0], ["Y", "1b", 0, 0, 0.5], ["Y", "1c", 0.5, 0.5, 0], ["Mg", "1d", 0.5, 0.5, 0.5], ["Pd", "4i", 0, 0.5, 0.2551]], "relaxed_in": "r²SCAN", "starting_structure": "a calculated one from the Alexandria database"}, "values": {"unscreened_plasma_energy_of_free_electrons_eV": 5.23, "least_unscreened_plasma_energy_over_polarisations_eV": 5.09, "polarisation_of_plasmon_and_onset": "none, as they are those of the mean ε", "lowest_plasmon_eV": 11.22, "interband_onset_eV": null, "reflectance_percent": {"450 nm": 34, "550 nm": 52, "633 nm": 70, "650 nm": 72}, "permittivity_at_633_nm": {"ε1": -8.5, "ε2": 6.2}, "interband_ε2": {"0.5 eV": 75, "0.75 eV": 44, "1 eV": 28, "1.25 eV": 22, "1.5 eV": 13, "2 eV": 5.6, "3 eV": 5.3, "5 eV": 6.8}, "plasmonic_quality_−ε1/ε2_at_633_nm": 1.4, "colour_CIELAB": {"L*": 78, "a*": 7, "b*": 22, "C*": 23}, "sunlight_absorbed_by_an_opaque_piece_percent": 34, "daylight_through_a_10_nm_film_percent": 54, "width_of_hyperbolic_range_eV": 0.0, "absorption_of_a_small_sphere_in_water_um2_per_um3": {"400 to 700 nm": 35, "700 to 1350 nm": 4.2}, "mean_interband_ε2_from_800_to_2500_nm": 32}, "ground_state": {"method": "r²SCAN", "program": "dft", "energy_above_hull_meV_per_atom": 44, "magnetic_order": "none"}, "notes_on_the_results": {"notes": ["The free electrons' plasma energy is 5.23 eV (5.1 across c and 5.5 along c). The mean ε₁ first rises through zero at 2.81 eV, but with an ε₂ of 5.2 that is too damped to count as a plasmon. The lowest zero that is sharp, or has little loss, is the plasmon at 11.22 eV.", "Up to 8 eV, the mean ε₂ of the transitions between bands has a local peak of 8.4 at 4.1 eV. It is already over 1 at 0.3 eV, the lowest energy that is looked at, so no onset is given. A clear window, in which it stays under 1 just above the plasmon, is looked for only where the plasmon lies under 5 eV.", "At 633 nm, depending on the polarisation, it reflects 69% across c and 73% along c, a contrast of 4 points.", "Between 0.5 and 5 eV, a small sphere of it in water absorbs with its most prominent peak at 2.32 eV, where its cross-section for each volume is 44 μm² per μm³ and ε is −4.1 + 5.3i for the polarisation that absorbs most. By 5 eV that cross-section has risen further, to 55. The sphere's plasmon needs ε₁ near −3.5 and a small ε₂.", "From 5.25 eV to 5.79 eV, ε₁ is negative for one polarisation and positive for another, and that is the widest of several such stretches. But to count as hyperbolic it has to be larger in size than ε₂ in both, and no such range is 0.05 eV wide. Within that stretch it comes nearest at 5.44 eV, where ε is 1.6 + 6.8i across c and −1.8 + 7.9i along c."]}, "run_times": {"this_property": ["r²SCAN single point with independent-particle optics (8 atoms, 392 k-points, 196-point k-mesh for the optics, 142 bands, k·p interpolation between the k-points): 62 s on 4 vCPUs (AMD EPYC)."]}}